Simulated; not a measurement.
{"formula": "Ti2Nb3Al3", "space_group": "Pmmm", "property": "plasma frequency and Fermi velocity", "method": {"name": "r²SCAN", "program": "The DFT code and BoltzTraP2 26.3.1", "known_error": "In our tests on 28 metals, its plasma frequencies missed the measured ones by 13% in the median and were mostly too high, most of all in the magnets Fe and FeSn, at 1.7 and 2.6 times the measured."}, "notes": ["BoltzTraP2 interpolated the bands from 661 irreducible k-points. The sums over the Fermi surface are at 300 K, without spin–orbit coupling. The plasma frequency is Drude's, unscreened. All electrons are taken to have one mean free path λ, which isn't calculated. Correlations that make electrons heavier are left out."], "structure": {"cell": {"a": 3.763, "b": 4.195, "c": 8.494}, "sites": [["Ti", "2q", 0, 0, 0.2534], ["Nb", "1e", 0, 0.5, 0], ["Nb", "2t", 0.5, 0.5, 0.2494], ["Al", "1b", 0.5, 0, 0], ["Al", "1d", 0.5, 0, 0.5], ["Al", "1g", 0, 0.5, 0.5]], "relaxed_in": "r²SCAN", "starting_structure": "a calculated one from the Alexandria database"}, "values": {"plasma_frequency_eV": 3.3, "rms_fermi_velocity_1e5_m_per_s": 3.04, "resistivity_times_mean_free_path_1e-16_ohm_m2": 15.2, "lowest_plasma_frequency_eV": 3.02, "highest_plasma_frequency_eV": 3.52, "resistivity_times_mean_free_path_along_best_axis_1e-16_ohm_m2": 13.3, "resistivity_times_mean_free_path_along_worst_axis_1e-16_ohm_m2": 17.5}, "ground_state": {"method": "r²SCAN", "program": "dft", "energy_above_hull_meV_per_atom": 65, "magnetic_order": "none"}, "notes_on_the_results": {"notes": ["The plasma frequency is 3.52 eV along a, 3.35 along c and 3.02 along b, with a root mean square of 3.30. On their own k-mesh, these sums have 0.76 states per eV and atom at the Fermi level.", "The resistivity times λ is 13.3 × 10⁻¹⁶ Ω m² along a, 15.4 along b and 17.5 along c, with a harmonic mean of 15.2."]}, "run_times": {"this_property": ["r²SCAN single point with band energies (8 atoms, 336 k-points, bands at 107 k-points): 17 s on 4 vCPUs (AMD EPYC).", "r²SCAN single point with band energies, 4 runs (8 atoms, 336 k-points): from 7 s (bands at 273 k-points) to 11 s (bands at 320 k-points) on 16 vCPUs (AMD EPYC), summing to 36 s.", "BoltzTraP2, band interpolation and Boltzmann transport, 3 runs (8 atoms, 8 bands): from 3 s (273 irreducible k-points) to 6 s (661 irreducible k-points) on 4 vCPUs (AMD EPYC), summing to 13 s.", "Together these used 12 vCPU-minutes."]}}